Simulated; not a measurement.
{"formula": "IrZn2", "space_group": "P4/mmm", "property": "orbital make-up of the electronic states", "method": {"name": "r²SCAN, with Löwdin's projections of the states", "program": "our DFT code", "known_error": "In our tests on 61 crystals, our DFT code and VASP agreed within 0.05 eV on a centre and 1 point on a share nine times in ten, but another choice of orbitals often changes a share by 10 to 60% of itself, and typically moves a centre by 0.1 eV, or by 0.3 for an early metal's d and 0.7 for a metal's p."}, "notes": ["Our DFT code projects the states on free atoms' orbitals, made orthogonal by Löwdin's method, and our own script averages over energy, so counts and shares are approximate.", "A shell's centre is the mean energy of the middle 80% of its filled states, over all its element's atoms, and its marks are the means around their 10% and 90% points. Its count includes its share of the bonds, so a formally empty shell has one too.", "In our tests against measurement (in arXiv:1505.05245 and arXiv:2007.11150), r²SCAN put the d states of Zn and Cd 1.6 to 3.2 eV too high.", "Energies are from the Fermi level, and states are counted down to −12 eV, or −17 for Zn 3d. A shell may have gaps between its marks, so its centre is a mean and needn't be a level. Weight in a distant band can pull a mark far out, and the centre too.", "Densities of states are of both spins, and are converged to about 5%, except beside narrow peaks and in dips. Those at the Fermi level are averaged over about 0.1 eV, so beside a steep edge they take in its tail.", "These states are calculated without spin–orbit coupling, which would split Ir 5d."], "caution": "Some of these results are doubtful; see the notes after them.", "values": {"filled_shells": {"Ir 5d": {"electrons_per_atom": 8.6, "centre_eV": -2.57, "lower_mark_eV": -5.4, "upper_mark_eV": -0.9}, "Zn 3d": {"electrons_per_atom": 10.0, "centre_eV": -7.02, "lower_mark_eV": -7.5, "upper_mark_eV": -6.3}}, "states_at_the_fermi_level_per_eV_per_atom": 0.31, "mean_states_per_eV_per_atom_in_ranges_from_the_fermi_level": {"−1.5 to 0 eV": 0.53, "−0.3 to 0 eV": 0.36, "0 to 0.3 eV": 0.3, "0 to 1.5 eV": 0.26}, "shares_at_the_fermi_level_percent": {"Ir 5d": 52, "Zn 3d": 3, "the rest": 45}, "states_at_the_fermi_level_per_eV_per_atom_of_its_element": {"Ir 5d": 0.49, "Zn 3d": 0.014}}, "structure": {"cell": {"a": 4.222, "c": 2.814}, "sites": [["Ir", "1a", 0, 0, 0], ["Zn", "2e", 0, 0.5, 0.5]], "relaxed_in": "r²SCAN", "starting_structure": "a calculated one, made by putting other elements into a structure from the Materials Project or the Crystallography Open Database and relaxing it with the learned potential PET-OMat"}, "ground_state": {"method": "r²SCAN", "program": "our DFT code", "energy_above_hull_meV_per_atom": 28, "magnetic_order": "none"}, "notes_on_the_results": {"notes": ["Within 1.5 eV of the Fermi level the density of states, per eV and atom and averaged over about 0.1 eV, is highest (1.44) at the lower end of that range. Within 1.5 eV of the Fermi level it is lowest (0.23) at the upper end of that range.", "The rest of the states lies in shells that aren't named, such as most elements' outer s, or in no orbital, as between the atoms. At the Fermi level it is so large that the named shells are a poor description. Most metals' empty p shells aren't projected on, so their neighbours' counts and shares take in part of that weight.", "The remaining notes are on the crystal's structure and ground state.", "Another structure of this formula, one from OQMD in space group Cmcm, lies 22 meV per atom below the crystal."]}, "run_times": {"this_property": ["Our DFT code, r²SCAN single point with density of states (3 atoms, 1,053 k-points, 5,888-point k-mesh for the density of states): 16 s on 4 vCPUs (AMD EPYC)."]}}